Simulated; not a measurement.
{"formula": "RbGdTe4", "space_group": "P4/nbm", "property": "phonon spectrum", "method": {"name": "harmonic phonons by finite displacements in r²SCAN+rVV10", "program": "The DFT code for the forces and phonopy 4.13 for the interpolation, with our own scripts for the force constants and sums", "known_error": "In our tests of r²SCAN on magnetic insulators, mostly with a U, the highest optical frequency at Γ, without any longitudinal shift, was typically 1% from the measured one and at worst 35% (17 crystals), and the entropy, which lacks the spins' part, up to 22% too low (4)."}, "notes": ["The force constants are from frozen waves at 6 distinct wavevectors, on a superlattice that is at least 13 Å across.", "Its magnetic state has less symmetry than its space group, as has any distortion that comes with it, which can split modes, and where it makes two kinds of one named point, the softer is listed.", "The LO–TO splitting is from Born charges and ε∞ found by perturbation theory with PBEsol, on the crystal as relaxed in PBEsol, so the longitudinal modes and the highest frequency are less sure than the rest.", "The sums over the modes are given whether or not the crystal survives to each temperature, and leave out anharmonicity, thermal expansion and the spins' part.", "An instability between the calculated wavevectors could be missed, as could a weak one to a uniform strain.", "The Debye temperature is that of a Debye spectrum with the same mean frequency, and can lie far from the usual one, which rests on the sound waves.", "The dispersion's lines are in the reciprocal axes of the conventional cell, and run from Γ up to the wave that doubles the primitive cell. A point with * is interpolated, which is least sure for the lowest branches, and can make a real mode imaginary. At ζ = 0 the longitudinal modes have their shift for that direction. The moments make some equivalent directions unlike. Each line is only one of those, and its indices don't say which.", "The values leave out spin–orbit coupling.", "The remaining notes are on the crystal's structure and ground state.", "r²SCAN+rVV10 can choose the wrong magnetic order, or give one to a crystal that really has none."], "caution": "The crystal's structure or ground state is in some doubt; see the notes after the results.", "structure": {"origin_choice": 2, "cell": {"a": 6.871, "c": 8.988}, "sites": [["Rb", "2a", 0.25, 0.25, 0], ["Gd", "2b", 0.25, 0.25, 0.5], ["Te", "8m", 0.1061, 0.8939, 0.2949]], "relaxed_in": "r²SCAN+rVV10", "starting_structure": "a measured one from the Crystallography Open Database"}, "values": {"has_imaginary_modes": false, "highest_frequency_cm-1": 181, "optical_frequencies_at_gamma_cm-1": [37, 50, 50, 58, 58, 59, 59, 73, 77, 78, 78, 83, 83, 84, 87, 87, 89, 91, 96, 96, 96, 108, 113, 115, 122, 123, 124, 124, 130, 169, 169, 179, 181], "frequencies_at_zone_boundary_cm-1": {"Z": [21, 21, 35, 43, 48, 48, 56, 56, 57, 57, 72, 73, 76, 76, 76, 78, 82, 82, 93, 94, 94, 94, 101, 108, 111, 113, 116, 122, 122, 124, 124, 135, 169, 169, 179, 180], "R": [34, 34, 52, 52, 53, 53, 56, 56, 63, 63, 64, 64, 76, 76, 84, 84, 86, 86, 88, 88, 92, 92, 97, 97, 101, 101, 115, 115, 126, 126, 131, 131, 174, 174, 175, 175], "X": [41, 41, 52, 52, 55, 55, 56, 56, 59, 59, 68, 68, 69, 69, 74, 74, 84, 84, 90, 90, 95, 95, 100, 100, 101, 101, 116, 116, 127, 127, 131, 131, 174, 174, 175, 175], "M": [44, 44, 44, 44, 48, 48, 54, 54, 56, 56, 68, 68, 70, 70, 76, 76, 85, 85, 89, 89, 95, 96, 101, 101, 104, 104, 121, 121, 124, 124, 125, 126, 172, 172, 173, 173], "A": [44, 44, 51, 51, 53, 54, 57, 57, 58, 58, 60, 60, 66, 66, 72, 72, 82, 83, 94, 94, 98, 98, 100, 100, 105, 105, 119, 119, 124, 124, 124, 124, 172, 172, 173, 173]}, "dispersion_cm-1": {"(ζ, 0, 0)": {"ζ = 0": [0, 0, 0, 37, 50, 50, 58, 58, 59, 60, 73, 77, 78, 78, 83, 84, 84, 87, 87, 89, 91, 96, 96, 96, 108, 113, 115, 122, 123, 124, 130, 135, 169, 169, 179, 181], "ζ = 1/4*": [14, 28, 38, 46, 50, 53, 56, 58, 59, 59, 66, 74, 74, 76, 78, 82, 85, 86, 92, 93, 94, 94, 95, 100, 102, 107, 115, 121, 121, 127, 130, 133, 170, 171, 178, 179], "ζ = 1/2": [41, 41, 52, 52, 55, 55, 56, 56, 59, 59, 68, 68, 69, 69, 74, 74, 84, 84, 90, 90, 95, 95, 100, 100, 101, 101, 116, 116, 127, 127, 131, 131, 174, 174, 175, 175]}, "(ζ, ζ, 0)": {"ζ = 0": [0, 0, 0, 37, 50, 50, 58, 58, 59, 60, 73, 77, 78, 78, 83, 84, 84, 87, 87, 89, 91, 96, 96, 96, 108, 113, 115, 122, 123, 124, 130, 135, 169, 169, 179, 181], "ζ = 1/4*": [26, 27, 47, 48, 50, 56, 56, 58, 58, 59, 63, 65, 71, 75, 77, 79, 80, 88, 89, 94, 94, 96, 97, 100, 103, 103, 117, 120, 125, 127, 128, 132, 170, 171, 176, 177], "ζ = 1/2": [44, 44, 44, 44, 48, 48, 54, 54, 56, 56, 68, 68, 70, 70, 76, 76, 85, 85, 89, 89, 95, 96, 101, 101, 104, 104, 121, 121, 124, 124, 125, 126, 172, 172, 173, 173]}, "(0, 0, ζ)": {"ζ = 0": [0, 0, 0, 37, 50, 50, 58, 58, 59, 59, 73, 77, 78, 78, 83, 83, 84, 87, 87, 89, 91, 96, 96, 108, 110, 113, 115, 122, 123, 124, 124, 134, 169, 169, 179, 181], "ζ = 1/4*": [14, 14, 23, 40, 52, 52, 53, 53, 59, 59, 73, 77, 77, 77, 78, 83, 83, 84, 89, 89, 96, 96, 96, 108, 113, 114, 114, 122, 123, 124, 124, 134, 169, 169, 179, 181], "ζ = 1/2": [21, 21, 35, 43, 48, 48, 56, 56, 57, 57, 72, 73, 76, 76, 76, 78, 82, 82, 93, 94, 94, 94, 101, 108, 111, 113, 116, 122, 122, 124, 124, 135, 169, 169, 179, 180]}}, "density_of_states": {"bin_width_cm-1": 10, "percent_of_modes": [0, 1, 2, 2, 6, 14, 8, 9, 10, 12, 8, 5, 10, 2, 0, 0, 1, 10, 0]}, "mean_frequency_cm-1": 92, "mean_frequency_by_element_cm-1": {"Rb": 71, "Gd": 98, "Te": 96}, "debye_temperature_of_the_mean_frequency_K": 177, "widest_gap_cm-1": 34, "branch_groups": [{"branches": 32, "range_cm-1": [0, 135], "kinetic_energy_percent": {"Te": 63, "Gd": 19, "Rb": 19}}, {"branches": 4, "range_cm-1": [169, 181], "kinetic_energy_percent": {"Te": 99}}], "zero_point_energy_meV_per_atom": 17.1, "vibrational_free_energy_meV_per_atom": {"50 K": 15, "100 K": 7, "200 K": -25, "298 K": -69, "600 K": -249, "1000 K": -548}, "vibrational_entropy_J_per_K_mol_atoms": {"50 K": 9.7, "100 K": 22.4, "200 K": 38.2, "298 K": 47.9, "600 K": 65.1, "1000 K": 77.8}, "isochoric_heat_capacity_J_per_K_mol_atoms": {"50 K": 14.7, "100 K": 21.3, "200 K": 23.9, "298 K": 24.5, "600 K": 24.8, "1000 K": 24.9}, "isochoric_specific_heat_at_298_K_J_per_g_K": 0.195, "mean_on_site_force_constant_N_per_m": {"Rb": 28, "Gd": 101, "Te": 82}, "rms_displacement_along_one_axis_at_298_K_Å": {"Rb": 0.159, "Gd": 0.115, "Te": 0.124}, "rms_displacement_along_one_axis_at_0_K_Å": {"Rb": 0.055, "Gd": 0.037, "Te": 0.042}, "rms_displacement_by_axis_at_298_K_Å": {"Rb": {"c": 0.147, "perpendicular to c": 0.164}, "Gd": {"c": 0.142, "perpendicular to c": 0.099}, "Te": {"c": 0.147, "perpendicular to c": 0.111}}}, "ground_state": {"method": "r²SCAN+rVV10", "program": "dft", "energy_above_hull_meV_per_atom": 0, "magnetic_order": "antiferromagnetic"}, "notes_on_the_results": {"notes": ["The optical frequencies at Γ are without the shift of the longitudinal modes, which takes none above the highest.", "The zone's boundary is listed only where a wave doubles the cell. The softest mode there has 75% of its kinetic energy on Te and 25% on Gd, and moves the atoms mostly perpendicular to c.", "The forces are those of its calculated antiferromagnetic order at 0 K.", "The remaining notes are on the crystal's structure and ground state.", "In r²SCAN+rVV10, a gap as narrow as this crystal's is often half the real one, or less."]}, "run_times": {"this_property": ["r²SCAN+rVV10 single point, 48 runs (spin-polarised): from 54 s (24 atoms, 108 k-points) to 7.5 min (48 atoms, 54 k-points) on 16 vCPUs, summing to 2.9 h.", "PBEsol single point (24 atoms, 16 k-points, spin-polarised): 23 s on 4 vCPUs (AMD EPYC).", "PBEsol single point, 2 runs (24 atoms, spin-polarised): 19 s (48 k-points) and 24 s (4×4×4 k-mesh) on 16 vCPUs (AMD EPYC).", "PBEsol relaxation (24 atoms, 3×3×3 k-mesh, spin-polarised, 7 steps): 28 s on 16 vCPUs (AMD EPYC).", "PBEsol single point with band energies, 3 runs (24 atoms, 48 k-points, spin-polarised): from 42 s (bands at 22 k-points) to 47 s (bands at 25 k-points) on 16 vCPUs (AMD EPYC), summing to 2.2 min.", "PBEsol DFPT permittivity and Born charges with their ground state (24 atoms, 48 k-points, 320-point k-mesh for the field's response in a reduced basis, spin-polarised): 23 min on 32 vCPUs (Intel Xeon).", "phonopy, phonon spectrum and thermal properties from given force constants (12 atoms): 2 s on 4 vCPUs (AMD EPYC).", "phonopy, phonon density of states from given force constants (12 atoms): 1 s on 4 vCPUs (AMD EPYC).", "phonopy, phonon dispersion from given force constants (12 atoms): 2 s on 4 vCPUs (AMD EPYC).", "Together these used 59 vCPU-hours."]}}